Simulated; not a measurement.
{"formula": "Rb3Np3SnSe8", "space_group": "P2/m", "property": "Mössbauer parameters", "of": {"nucleus": "119Sn"}, "method": {"name": "r²SCAN+rVV10", "program": "dft", "known_error": "In our tests its isomer shifts missed 27 measured ones by 0.12 mm/s on average, and its splittings were typically a quarter off, and too large for tin(II)."}, "notes": ["The parameters are for atoms at rest. Velocities are for the γ ray of 23.87 keV. The splitting has the sign of eQVzz, for the excited level's tabulated quadrupole moment Q of −132 mb (Stone, IAEA, INDC(NDS)-0833, 2021). A site's number counts its element's sites in the structure's order.", "The hyperfine field rests on the calculated magnetic order, leaves out its orbital and dipolar parts, and isn't given as a value. At Sb in Pd₂MnSb it was 15% too large (Phys. Rev. C 13, OSTI 7362589).", "The isomer shift is against CaSnO₃ or SnO₂, from the density at the nucleus by a straight line that is fitted to the measured shifts of 27 sites. How well it ranks similar crystals hasn't been tested.", "Spin–orbit coupling is left out, which can move the gradients at and beside Np and Sn. In our tests it moved some heavy elements' by next to nothing, and Bi's in Bi₂Se₃ by over half.", "The gradients are those of the magnetic state, whose order, uneven filling of the orbitals or slight distortion can give a site a gradient or an asymmetry that the structure's symmetry forbids.", "Where the asymmetry is near 1, the signs and Vzz's axis say little.", "The remaining notes are on the crystal's structure and ground state.", "A partly filled 5f shell has several states in r²SCAN, and a calculation can end in one that is up to 0.1 eV per atom above the lowest, with another gap and another ranking of the magnetic orders. An order of the 5f electrons can distort a crystal far more here than it really does: in our tests it strained a cubic one by 3.5%.", "The ground state's moments on neptunium are the spins alone, without the orbital moments that spin–orbit coupling brings. The real moments on neptunium, and their order, may be quite different, or they may vanish.", "r²SCAN puts the filled 5f levels of neptunium too high and the empty ones too low, which can close a gap, and then makes its magnetic order unreliable.", "r²SCAN+rVV10 can give a metal moments that are too large, or that the real one lacks, and can choose the wrong order."], "caution": "Some of these results are doubtful; see the notes after them.", "structure": {"cell": {"a": 9.346, "b": 8.465, "c": 12.619, "beta": 97.23}, "sites": [["Rb", "1a", 0, 0, 0], ["Rb", "1h", 0.5, 0.5, 0.5], ["Rb", "4o", 0.2494, 0.2507, 0.2519], ["Np", "1c", 0, 0, 0.5], ["Np", "1e", 0.5, 0.5, 0], ["Np", "4o", 0.2497, 0.2511, 0.75], ["Sn", "1d", 0.5, 0, 0], ["Sn", "1f", 0, 0.5, 0.5], ["Se", "2m", 0.0322, 0, 0.7304], ["Se", "2m", 0.4674, 0, 0.7796], ["Se", "2n", 0.0401, 0.5, 0.7388], ["Se", "2n", 0.4662, 0.5, 0.7657], ["Se", "4o", 0.2142, 0.2402, 0.5194], ["Se", "4o", 0.2929, 0.2378, 0.9843]], "relaxed_in": "r²SCAN+rVV10", "starting_structure": "a calculated one from the Alexandria database"}, "values": {"sites": {"Sn1": {"isomer_shift_mm_per_s": 1.85, "quadrupole_splitting_mm_per_s": -0.13, "Vzz_1e21_V_per_m2": 1.34, "asymmetry": 0.93, "Vzz_axis": "along b", "contact_hyperfine_field_T": null}, "Sn2": {"isomer_shift_mm_per_s": 3.56, "quadrupole_splitting_mm_per_s": null, "contact_hyperfine_field_T": null}}, "mean_isomer_shift_mm_per_s": 2.71}, "ground_state": {"method": "r²SCAN+rVV10", "program": "dft", "energy_above_hull_meV_per_atom": 25, "magnetic_order": "ferromagnetic", "kind_of_order_is_decided_in_this_method": false}, "notes_on_the_results": {"notes": ["At Sn1, a coarser mesh of k-points changes the quadrupole splitting by 0.02 mm/s.", "At Sn1 the calculation gives a contact hyperfine field of +138.1 T, counted as positive along the crystal's net spin moment.", "At Sn2 the quadrupole splitting comes out as 0.19 mm/s in size. That isn't given as a value, since a coarser mesh of k-points changes it by 0.06 mm/s.", "At Sn2 the calculation gives a contact hyperfine field of −92.5 T, counted as positive along the crystal's net spin moment.", "By Löwdin's projections, Sn1's valence shell holds 1.37 s and 1.96 p electrons, of which the p orbital along the axis of Vzz holds 0.64 electrons, and the two across it 0.66 each on average. These counts move charge from anions to cations, so they compare only between sites with like neighbours, and to about 0.03 electron. In our tests an imbalance of under 0.2 electron followed the gradient poorly. In a few test crystals an s electron was worth about +3.6 mm/s of shift, and a p electron −0.4.", "The remaining notes are on the crystal's structure and ground state.", "The crystal's relaxation began in space group R-3m with 15 atoms in the primitive cell, and didn't keep that symmetry.", "The magnetic order is undecided, since no other order was obtained on this structure.", "Spin–orbit coupling takes the ground state's density of states at the Fermi level from 0.19 to 0.28 per eV per atom."]}, "run_times": {"this_property": ["r²SCAN+rVV10 single point with electric field gradients, with its SCF unconverged, 3 runs (30 atoms, spin-polarised): from 15 min (120 k-points) to 32 min (60 k-points) on 16 vCPUs, summing to 64 min.", "r²SCAN+rVV10 single point with electric field gradients, 2 runs (30 atoms, spin-polarised): 30 min (60 k-points) and 31 min (120 k-points) on 32 vCPUs (Intel Xeon).", "r²SCAN+rVV10 single point (30 atoms, 108 k-points, spin-polarised): 33 min on 32 vCPUs (Intel Xeon).", "Together these used 68 vCPU-hours."]}}